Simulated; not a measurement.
{"formula": "Y3ScRh8", "space_group": "R3m", "property": "vacancy", "of": {"defect": "Rh vacancy", "site": ["Rh", "9b", 0.1672, 0.8328, 0.3963], "charge": 0}, "method": {"name": "r²SCAN supercell, relaxed in a fixed cell", "program": "dft", "known_error": "In 25 pure metals the vacancy's energy was 0.3 eV from the measured one on average and up to 1.1 eV off; no alloy or metallic compound was checked, and of magnetic compounds only two oxides, whose O vacancies were 0.3 and 0.9 eV too high."}, "notes": ["It is in a supercell of 48 atoms that repeats every 10.5 Å.", "In the compound the chemical potential of Rh is at most its element's, and wherever it is lower, the vacancy costs less by as much.", "An element's sites are numbered in the order in which the structure lists them."], "values": {"formation_energy_with_its_atom_put_in_its_element_eV": 2.35, "the_same_with_no_atom_moved_eV": 2.41, "element_as": "fcc Rh (space group Fm-3m)", "change_of_net_moment_muB": 0.0}, "structure": {"cell": {"a": 5.267, "c": 25.818}, "sites": [["Y", "3a", 0, 0, 0], ["Y", "3a", 0, 0, 0.126], ["Y", "3a", 0, 0, 0.5036], ["Sc", "3a", 0, 0, 0.6277], ["Rh", "3a", 0, 0, 0.3139], ["Rh", "3a", 0, 0, 0.814], ["Rh", "9b", 0.1672, 0.8328, 0.3963], ["Rh", "9b", 0.1666, 0.8334, 0.8984]], "relaxed_in": "r²SCAN", "starting_structure": "a calculated one from the Alexandria database"}, "ground_state": {"method": "r²SCAN", "program": "dft", "energy_above_hull_meV_per_atom": 19, "magnetic_order": "none"}, "notes_on_the_results": {"notes": ["Of the sites that DFT relaxed, the cheapest is Rh3.", "Relaxing moves the nearest atoms: 6 Rh by 0.01 Å inwards on average; 1 Sc by 0.08 Å outwards; 4 Y by 0.01 Å inwards.", "A learned potential (PET-OMat) gave DFT its first guesses, and found no other low minimum by pushing the atoms around this vacancy. Also relaxed: Rh2, 0.01 eV higher (its largest move is Sc's 0.07 Å); Rh1, 0.01 eV higher (its largest move is Sc's 0.09 Å); Rh4, 0.01 eV higher (its largest move is Sc's 0.09 Å)."]}, "run_times": {"this_property": ["The learned potential PET-OMat, relaxations of a supercell with a vacancy (47 atoms, 4 defect positions): 44 s on 16 vCPUs (Intel Xeon).", "r²SCAN relaxation in a fixed cell, 5 runs (3×3×3 k-mesh): from 32 s (47 atoms, 4 steps) to 88 s (48 atoms, 3 steps) on 16 vCPUs, summing to 4.9 min.", "r²SCAN single point, 17 runs: from 20 s (47 atoms, 3×3×3 k-mesh) to 8.7 min (47 atoms, 6×6×6 k-mesh) on 16 vCPUs, summing to 33 min.", "r²SCAN single point (12 atoms, 108 k-points): 16 s on 4 vCPUs (Intel Xeon).", "Together these used 10 vCPU-hours.", "Its runs, timed or not, include those on the perfect crystal, but not any shared ones behind its element's energy."]}}